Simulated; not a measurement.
{"fragment": "SiCl2", "formula": "SiCl2", "face": "HfSi(210)", "about": "Part of a network of reactions for the thermal atomic layer deposition of HfSi on itself. The slab was cut from the crystal at rev-vdW-DF2's lattice (a = 6.878, b = 3.778, c = 5.234 Å), and is 6.0 Å thick, with its lowest 42% of atoms held and Si outermost. In rev-vdW-DF2 it had the lowest surface energy of 39 endings of 9 low-index faces that aren't polar, each in its smallest cell, at chemical potentials midway between those of the film's equilibria with its two neighbouring solids. In rev-vdW-DF2's tests of this slab with Cl, CO and an adatom, a finer k-mesh than the energies' moved an energy of adsorption by up to 0.004 eV (0.2%), a wider cell (where the site was the same) by 0.009 eV (0.5%), and more held layers by 0.07 eV (4.1%), where the percentages are of those energies' mean size.", "method": "Plane-wave PAW DFT. rev-vdW-DF2 made the structures and vibrations, from starts that learned potentials proposed, and r²SCAN+rVV10, optB88-vdW and RPBE are single points on those structures. optB88-vdW is close kin to rev-vdW-DF2, so their agreement shows little, and RPBE has no dispersion, so it binds large fragments too weakly. A star marks what is adsorbed. Each fragment is alone in its cell on a clean face, where a film that grows is crowded and rough. Energies are electronic, with no zero-point energy unless they say so. The slab is Hf24Si24, with its lowest 20 atoms held, in a cell of 1.07 nm² by 22.5 Å, with a dipole correction. Its k-mesh is 2×2 shifted for structures and 3×3 for energies, which are extrapolated from a Gaussian smearing of 0.2 eV. Each energy had a search for lower electronic states. rev-vdW-DF2's also tested for a magnet, and the other methods have spin only where it found one. Free molecules and solids were relaxed in rev-vdW-DF2 too, in cells and meshes of their own, and each method has one cutoff for them and the slab. Atoms count as bonded within 1.22 times the sum of their covalent radii plus 0.1 Å, and hollows of different stacking aren't told apart. Wavenumbers are with the slab held still, so by the reduced mass the stretch of a bond to one of its atoms is too low, by up to about half where that atom is much the lighter.", "search": "The learned potential PET-MAD relaxed 112 starts, which were made by docking it at random sites. It then tried 64 changes to the lowest. Another learned potential relaxed 144 more starts. DFT relaxed 5 of the proposed structures.", "known_errors": ["Against 9 binding energies of H, O and small molecules on Ru, Rh and Ir, derived from measurements, the mean absolute error was 0.33 eV (29% of the mean size) in rev-vdW-DF2, 0.49 (43%) in r²SCAN+rVV10, 0.33 (29%) in optB88-vdW and 0.29 (25%) in RPBE. In rev-vdW-DF2, all of them were too strong. RPBE's error is mostly that of NH₃ and two alkanes, which it binds too weakly or not at all. In rev-vdW-DF2, 7 differences between them of over 0.2 eV (0.61 on average) were 25% off, and 100% had the right sign. So rev-vdW-DF2 missed our pass mark (0.2 eV and 25%, with differences under 50% off and 85% right in sign). Trends between faces are barely tested. No measured case had a halogen, a precursor or a large ligand, or was on Mo or a compound.", "A random 75 early fragments were searched again, about three times as hard and from another seed. In rev-vdW-DF2 that found a state over 0.1 eV lower (3% of a mean formation energy) in 6 of them, by at most 0.8 eV. The larger ones among them had had about 50 to 65 starts on PET-MAD, where later ones have 112."], "first_starts_that_became_something_else_on_PET-MAD": {"2 Cl* + Si*": 10, "SiCl* + Cl*": 2}, "adsorption_energy_eV": {"reaction": "SiCl2(g) → SiCl2*", "rev-vdW-DF2": -2.66, "r²SCAN+rVV10": -2.86, "optB88-vdW": -2.62, "RPBE": -1.68, "range": "1.18 eV, 48% of their mean size (0.24 eV without RPBE)", "signs": "agree"}, "formation_energy_eV": {"reaction": "2 HCl(g) + SiH4(g) → SiCl2* + 3 H2(g)", "rev-vdW-DF2": -2.86, "r²SCAN+rVV10": -2.77, "optB88-vdW": -2.87, "RPBE": -1.77, "range": "1.10 eV, 43% of their mean size (0.10 eV without RPBE)", "signs": "agree"}, "desorption": {"about": "Whole, by detailed balance with an ideal gas, assuming that every collision sticks with no barrier, on 15 sites a nm². It may react sooner. The adsorbate's atoms vibrate harmonically on a rigid slab, with imaginary modes and those under 50 cm⁻¹ raised to that, which understates the entropy of what is loosely bound.", "°C": [200, 300, 400], "rev-vdW-DF2_zero_point_change_on_adsorbing_eV": 0.02, "free_energy_of_adsorption_at_10_Pa_eV": {"rev-vdW-DF2": [-1.36, -1.1, -0.85], "r²SCAN+rVV10": [-1.55, -1.29, -1.04], "optB88-vdW": [-1.32, -1.06, -0.8], "RPBE": [-0.38, -0.12, 0.13]}, "log10_rate_constant_per_s": {"rev-vdW-DF2": [-10.6, -5.8, -2.5], "r²SCAN+rVV10": [-12.6, -7.5, -4.0], "optB88-vdW": [-10.1, -5.4, -2.2], "RPBE": [-0.1, 2.8, 4.8], "range": [12.5, 10.3, 8.8], "range_without_RPBE": [2.5, 2.1, 1.8]}}, "in_rev-vdW-DF2": {"bonded": "Cl to 1 Hf (×2); Si to 3 Hf and 1 Si", "bonds_to_the_slab_Å": {"Cl1–Hf(s)": [2.67], "Si2–Hf(s)": [2.56, 3.29, 3.3], "Si2–Si(s)": [2.91], "Cl3–Hf(s)": [2.69]}, "own_bonds_Å": {"Cl1–Si2": 2.27, "Si2–Cl3": 2.26}, "bader_charge_e": -0.73, "bader_charges_e": {"Cl1": -0.71, "Si2": 0.68, "Cl3": -0.71}, "work_function_eV": {"clean": 4.4, "with_it": 4.54}, "d_band_centre_of_the_bonded_atoms_when_clean_eV": 1.4, "largest_move_of_a_slab_atom_Å": 0.17, "wavenumbers_cm-1": "63 88 118 120 147 160 193 293 367", "poses_and_their_eV_above_it_on_the_structures_mesh": [["Cl to 1 Hf (×2); Si to 3 Hf and 1 Si", 0.0], ["Cl to 1 Hf; Si to 2 Hf and 1 Si", 0.19], ["Si to 2 Hf and 1 Si; Cl to 1 Hf", 0.19], ["Cl to 1 Hf; Si to 1 Hf and 1 Si", 0.51], ["Cl to 1 Hf (×2); Si to 2 Hf and 2 Si", 0.56]], "structure_Å": "Cl1 0.00 0.00 2.23; Si2 1.93 -0.92 1.48; Cl3 1.73 -3.03 2.27; Hf(s) -0.18 0.90 -0.27; Si(s) 0.36 -1.66 -0.85; Hf(s) 2.83 -0.43 -0.87; Hf(s) 2.18 -3.69 -0.29"}, "run_times": ["a search for a fragment's poses with the learned potential PET-MAD (51 atoms): 230 s on 16 vCPUs (AMD EPYC).", "relaxations with a learned potential, and not DFT (51 atoms): 12 s on one shared H100.", "rev-vdW-DF2 relaxation of a slab, 6 runs (48 to 51 atoms): 59 to 164 s each on 16 vCPUs (Intel Xeon).", "rev-vdW-DF2 single point on a slab, with a search for lower electronic states, 3 runs (48 to 51 atoms): 25 to 250 s each on 16 vCPUs (Intel Xeon).", "r²SCAN+rVV10 single point on a slab, with a search for lower electronic states, 2 runs (48 to 51 atoms): 74 to 90 s each on 16 vCPUs (AMD EPYC).", "optB88-vdW single point on a slab, with a search for lower electronic states, 2 runs (48 to 51 atoms): 35 to 50 s each on 16 vCPUs (AMD EPYC).", "RPBE single point on a slab, with a search for lower electronic states, 2 runs (48 to 51 atoms): 24 to 87 s each on 16 vCPUs (AMD EPYC, Intel Xeon).", "rev-vdW-DF2 force constants of an adsorbate by finite differences in the DFT code (51 atoms): 313 s on 16 vCPUs (Intel Xeon)."]}